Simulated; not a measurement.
{"formula": "Sc2PdGa9", "space_group": "P4/mmm", "property": "relaxed structure and formation energy", "method": {"name": "r²SCAN", "program": "dft", "known_error": "On alloys and other crystals with few anions or none in our tests, it missed measured formation enthalpies by 0.05 eV per atom and volumes by 1.5% on average. Its competing phases and elements may have used any of our builds. Put on one zero, their energies agreed within 0.13 meV per atom in nine of ten, but about one magnetic run in fifty ended in another state."}, "notes": ["A learned potential took the relaxation's first steps, and DFT finished it. No distortion of lower symmetry was looked for, except any that an order of spins or orbitals brings, so the crystal may be unstable against one.", "The hull is built from a list of measured and predicted phases of these elements, in the same method. Most of those were relaxed by a learned potential and then loosely by DFT, which in a few left the potential's cell as it was.", "In our tests the cohesive energies of 22 transition metals missed by 0.4 eV per atom on average, and a compound carries its elements' errors in proportion.", "The states at the Fermi level are averaged over about 0.1 eV.", "A label such as Ga1 counts that element's sites, in the structure's order.", "The formation energy is relative to hcp Sc (ferromagnetic in r²SCAN, unlike the real metal; the moments lower that metal by about 40 meV per Sc atom), fcc Pd (ferromagnetic in r²SCAN, unlike the real metal; the moments lower that metal by about 10 meV per Pd atom) and α-Ga.", "Our list of phases has no other structure of this formula, so none was compared."], "structure": {"cell": {"a": 4.045, "c": 12.138}, "sites": [["Sc", "2g", 0, 0, 0.3295], ["Pd", "1a", 0, 0, 0], ["Ga", "1c", 0.5, 0.5, 0], ["Ga", "2e", 0, 0.5, 0.5], ["Ga", "2h", 0.5, 0.5, 0.3365], ["Ga", "4i", 0, 0.5, 0.1545]], "relaxed_in": "r²SCAN", "before_relaxation": {"source": "a calculated one from the Alexandria database", "space_group": "P4/mmm", "cell": {"a": 4.096, "c": 12.256}, "sites": [["Sc", "2g", 0, 0, 0.3288], ["Pd", "1a", 0, 0, 0], ["Ga", "1c", 0.5, 0.5, 0], ["Ga", "2e", 0, 0.5, 0.5], ["Ga", "2h", 0.5, 0.5, 0.3355], ["Ga", "4i", 0, 0.5, 0.1559]]}}, "values": {"formation_energy_eV_per_atom": -0.382, "energy_above_hull_meV_per_atom": 76, "cohesive_energy_eV_per_atom": 3.52, "band_gap_eV": 0.0, "states_at_fermi_level_per_eV_per_atom": 0.29, "unenhanced_sommerfeld_coefficient_mJ_per_K2_per_mol_of_atoms": 0.68, "density_g_per_cm3": 6.89, "volume_Å3_per_atom": 16.55, "magnetic_order": "none", "dimensions_of_bonding": 3, "is_polar": false, "nearest_neighbours_Å": {"Ga–Ga": 2.76, "Pd–Ga": 2.76, "Sc–Ga": 2.86}, "neighbours": {"Sc": "12 Ga (4 at 2.86, 4 at 2.89 and 4 at 2.93 Å) [cuboctahedron]", "Pd": "12 Ga (8 at 2.76 and 4 at 2.86 Å) [cuboctahedron]", "Ga1": "8 Ga at 2.76 Å and 4 Pd at 2.86 Å [cuboctahedron]", "Ga2": "8 Ga (4 at 2.83 and 4 at 2.86 Å) and 4 Sc at 2.89 Å [cuboctahedron]", "Ga3": "8 Ga (4 at 2.83 and 4 at 3.00 Å) and 4 Sc at 2.86 Å [cuboctahedron]", "Ga4": "2 Pd at 2.76 Å, 8 Ga (2 at 2.76, 4 at 2.86 and 2 at 3.00 Å) and 2 Sc at 2.93 Å [cuboctahedron]"}, "shortest_distances_of_other_pairs_Å": {"Sc–Pd": 4.0}, "lowest_mixture_of_other_formulas": [{"formula": "ScGa3", "space_group": "Pm-3m", "share_of_atoms": 0.667, "formation_energy_eV_per_atom": -0.513, "structure_is_from": "the Materials Project"}, {"formula": "Pd3Ga7", "space_group": "Im-3m", "share_of_atoms": 0.278, "formation_energy_eV_per_atom": -0.418, "structure_is_from": "the Materials Project"}, {"formula": "Ga", "share_of_atoms": 0.056}], "energy_above_that_mixture_meV_per_atom": 76}, "notes_on_the_results": {"notes": ["No lower state came from starting with parallel or opposed spins."]}, "run_times": {"relaxation_and_ground_state": ["The learned potential PET-MAD, first guess at the structure, which DFT may not use (12 atoms): 13 s on 4 vCPUs (AMD EPYC).", "r²SCAN single point, 6 runs (12 atoms): from 8 s (144 k-points, light settings) to 21 s (432 k-points) on 4 vCPUs (Intel Xeon), summing to 84 s.", "r²SCAN single point, 4 runs (24 atoms, 72 k-points, spin-polarised, light settings): 9 to 30 s each on 16 vCPUs (Intel Xeon), summing to 74 s.", "r²SCAN relaxation, 2 runs (12 atoms, 5 steps): 9 s (432 k-points) and 10 s (196 k-points) on 16 vCPUs.", "r²SCAN single point with band energies (12 atoms, 256 k-points, bands at 115 k-points): 14 s on 16 vCPUs (Intel Xeon).", "Together these used 35 vCPU-minutes."]}}